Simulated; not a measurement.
{"formula": "BaBe2(PO4)2", "space_group": "P-3m1", "property": "band gap", "method": {"name": "HSE06, without phonons or spin–orbit coupling, but for the values that name the coupling", "program": "dft"}, "values": {"band_gap_eV": 6.85, "gap_type": "direct", "valence_top_at": "Γ", "conduction_bottom_at": "Γ", "least_direct_gap_eV": 6.85, "band_gap_with_spin_orbit_eV": 6.85}, "structure": {"cell": {"a": 5.061, "c": 7.429}, "sites": [["Ba", "1a", 0, 0, 0], ["Be", "2d", "1/3", "2/3", 0.2981], ["P", "2d", "1/3", "2/3", 0.7098], ["O", "2d", "1/3", "2/3", 0.5085], ["O", "6i", 0.496, 0.504, 0.7893]], "relaxed_in": "r²SCAN", "starting_structure": "a calculated one from the Materials Project"}, "ground_state": {"method": "r²SCAN", "program": "dft", "energy_above_hull_meV_per_atom": 0, "band_gap_eV": 5.67, "magnetic_order": "none"}, "notes_on_the_results": {"notes": ["Spin–orbit coupling doesn't change the gap in r²SCAN on this structure, and so is taken not to change HSE06's."], "on_the_method": {"known_error": "In our tests on 19 crystals other than halides to which it gave over 6 eV, HSE06 missed the measured gap, mostly an edge of absorption, by 0.65 eV on average, and was usually too narrow."}}, "run_times": {"this_property": ["HSE06 single point with band energies (13 atoms, 36 k-points, bands at 3 k-points): 10 s on 16 vCPUs (Intel Xeon Platinum 8259CL).", "r²SCAN+SOC single point with band energies (13 atoms, 75 k-points, with a search for the band edges over many further k-points): 7 s on 16 vCPUs (AMD EPYC).", "Together these used 4.5 vCPU-minutes.", "Of these, the runs added for a study of the band edges with spin–orbit coupling (methods run: r²SCAN+SOC) used 1.9 vCPU-minutes.", "A calculation may also rest on runs that weren't added for it."]}}